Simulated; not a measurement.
{"film": "amorphous In–Ga–Zn oxide (In:Ga:Zn = 4:2:3)", "defect": "an oxygen vacancy", "method": "Plane-wave PAW DFT in VASP 6.6.1, with the potentials In_d, Ga_d_GW, Zn, O and H, at 450 eV, in a periodic amorphous cell of about 72 metal atoms, made self-consistent at the one k-point (¼, ¼, ¼). Each run begins with a rough one in PBEsol, which in a charged cell gives a BRMIX warning, as it starts from neutral atoms. Every run is a single point at a structure that r²SCAN relaxed in our DFT code, in a cell that a learned potential had quenched. A defect's structure is a minimum from a search about one site. It needn't be the lowest there, nor its charge the stable one. The cell has one defect for about 100 O, and a uniform background cancels any charge. Its O are matched to the perfect film's by the least movement, which also names any vacant site, and a distance from the defect is from the nearest of that site and its H. r²SCAN and LAK are meta-GGAs, and HSE06 is a screened hybrid. A hyperfine coupling, as ESR or ENDOR sees it, is between the cell's one unpaired electron and a nucleus, with the atoms at rest, scalar relativity and no spin–orbit coupling. It has an isotropic (Fermi contact) part and a dipolar one, and its principal values include both. The core's polarisation is included for O, and left out for the metals. The nuclear g-factors are 5.586 for ¹H, −0.758 for ¹⁷O, 1.231 for ¹¹⁵In, 1.344 for ⁶⁹Ga and 0.350 for ⁶⁷Zn, from PySCF's table. An atom's spin is that within its own sphere, so the atoms' spins add up to less than one, and H's small sphere holds only about 37% of a neutral H atom's. The spread is the share of the atoms over which the spin lies, by the participation ratio of their spins' sizes. The pattern's standard deviation is that in field of all the ESR lines together, resolved splittings included, from the couplings of all the cell's In, Ga and H, taken as those isotopes, over all directions, at a g of 2 and in a much greater field. It isn't one line's width, and where one nucleus gives most of it, ESR may see separate lines. In, Ga and Zn count as bonded to O within 2.65, 2.35 and 2.5 Å, and to H within 2.45, 2.2 and 2.25, and H to O within 1.3.", "film's_making": "The film is modelled by 6 cubic, periodic and stoichiometric cells of 168 atoms, with no surface and no hydrogen of their own. A learned potential cooled each from a melt, at 10 K/ps from 1,900 to 700 K, at no pressure. 2 more of this film's cells were dropped for beginning to crystallise. r²SCAN relaxed the cells to zero pressure, though a cube keeps a shear stress of about 1 GPa, and aged them: it put a vacancy (neutral, and +2) or a proton at each O, or a hydride beside each metal atom, relaxed, undid that and relaxed again, and kept any form that was over 0.04 eV lower with no O–O or metal–metal bond. A wider search can still find lower ones. A sputtered or ALD film isn't made so, and its structure may differ.", "known_errors": "Such a form is almost never the stable one, and many sites have none. Of about 2,100, 99% lay over the mean of the two neighbouring charges in HSE06, and a neutral H atom by 1.7 to 3.2 eV. In eight small radicals in r²SCAN, each element's largest principal values were on average within 3% of those of PySCF with all electrons. In another, whose spin lies in a p orbital of O, r²SCAN's isotropic part there was 50% too large, and HSE06's 4%. At a Zn with spin in its d shell, the core's term that is left out can exceed the isotropic coupling. In six defects' cells in r²SCAN, four k-points moved the largest isotropic coupling by at most 3%, though in three the gap closed, so a larger cell, which wasn't tried, might not hold the electron so. LAK's and HSE06's values are at r²SCAN's structure, and would differ at their own. No second code has repeated a film.", "lab_check": "Against the largest principal values at ten nuclei, of interstitial Zn in ZnSe, H in CaF₂, muonium in MgO and the radicals ZnH, GaO and InO, HSE06's median miss was 5%, with eight within 30%, which passes our bars of 15% and three quarters. r²SCAN's was 5%, and LAK's 6%. But the only Ga and In among them, in GaO and InO, were 46 and 68% too small in HSE06, 30 and 44% in r²SCAN, and 10 and 12% in LAK. We found no measured coupling of a vacancy, or in a film.", "series": "Hyperfine couplings: oxygen vacancies in amorphous In–Ga–Zn oxide (In:Ga:Zn = 4:2:3)", "cell": {"name": "cell 5, site 72", "atoms_with_no_defect": "In32 Ga16 Zn24 O96", "side_Å": 12.91, "film's_density_g/cm³": 6.04}, "charge": "+1", "metals_about_the_vacant_site_in_the_perfect_film": "In3", "atoms_within_4_Å_of_the_defect_or_described_below,_by_their_numbers_in_this_cell,_xyz_in_Å": "the vacant site: 0.00 0.00 0.00; In 1: -0.54 -1.52 1.40; In 12: 2.10 -0.13 -0.38; O 83: 1.26 1.82 -0.69; In 11: -0.74 2.38 -0.33; O 111: -1.74 -2.06 -0.18; O 138: -2.11 1.19 -1.35; O 100: -0.60 0.24 2.77; Zn 62: -2.37 -0.69 -1.49; O 116: 1.80 0.01 -2.57; O 120: 2.66 0.81 1.49; O 124: 1.23 -1.93 2.40; O 115: -0.07 2.89 1.63; In 18: 1.16 1.57 2.70; Zn 67: -0.56 -2.90 -1.58; O 130: -1.07 -1.44 -2.83; O 122: 3.07 -1.92 0.07; Ga 36: 0.38 -0.64 -3.57; In 4: 1.28 2.16 -2.78; In 21: 3.27 -2.20 2.16; In 24: -1.98 1.09 4.15", "about_this_form": ["In r²SCAN this form's highest filled level lies over the conduction edge or within 0.6 eV of it, so in a larger cell the band may take its electrons."], "electrons": "one more than O²⁻, OH⁻, H⁻ and H₂ need", "spin's_spread": {"r²SCAN": 0.077, "LAK": 0.073, "HSE06": 0.063}, "atom_with_the_most_spin_in_its_sphere": {"r²SCAN": "In 1", "LAK": "In 1", "HSE06": "In 1"}, "nuclei,_which_are_any_H_and_the_atoms_with_the_most_spin_or_contact_density": [{"nucleus": "¹¹⁵In of atom 1", "neighbours": "O at 2.06, 2.07, 2.23 and 2.26 Å; nearest metal In at 2.89 Å", "from_the_defect_Å": 2.14, "in_the_perfect_film": "O at 2.07, 2.08, 2.09, 2.22 and 2.30 Å; nearest metal In at 2.92 Å", "moved_from_there_Å": 0.17, "spin_in_s,_p_and_d": {"r²SCAN": "0.061 0.026 0.013", "LAK": "0.061 0.027 0.012", "HSE06": "0.071 0.026 0.015"}, "isotropic_coupling_MHz": {"r²SCAN": 1911, "LAK": 1852, "HSE06": 2040}, "principal_values_MHz": {"r²SCAN": [1872, 1880, 1980], "LAK": [1808, 1814, 1933], "HSE06": [1999, 2004, 2119]}}, {"nucleus": "¹⁷O of atom 111", "neighbours_(and_how_many_O_each_metal_has)": "Zn at 2.00 Å (4 O), Zn at 2.01 Å (4 O), Zn at 2.05 Å (4 O), In at 2.06 Å (4 O)", "from_the_defect_Å": 2.7, "in_the_perfect_film": "Zn at 2.00 Å (4 O), Zn at 2.00 Å (4 O), Zn at 2.01 Å (4 O), In at 2.08 Å (5 O)", "moved_from_there_Å": 0.11, "spin_in_s,_p_and_d": {"r²SCAN": "0.010 0.071 0.000", "LAK": "0.010 0.079 0.000", "HSE06": "0.011 0.071 0.000"}, "isotropic_coupling_MHz": {"r²SCAN": -88, "LAK": -90, "HSE06": -93}, "principal_values_MHz": {"r²SCAN": [-74, -74, -115], "LAK": [-76, -76, -117], "HSE06": [-78, -79, -123]}}, {"nucleus": "¹¹⁵In of atom 12", "neighbours": "O at 2.08, 2.15, 2.16, 2.22 and 2.25 Å; nearest metal In at 3.00 Å", "from_the_defect_Å": 2.14, "in_the_perfect_film": "O at 2.10, 2.10, 2.17, 2.21, 2.21 and 2.32 Å; nearest metal In at 2.93 Å", "moved_from_there_Å": 0.09, "spin_in_s,_p_and_d": {"r²SCAN": "0.034 0.031 0.009", "LAK": "0.035 0.035 0.009", "HSE06": "0.039 0.032 0.010"}, "isotropic_coupling_MHz": {"r²SCAN": 1003, "LAK": 981, "HSE06": 1071}, "principal_values_MHz": {"r²SCAN": [963, 967, 1078], "LAK": [936, 940, 1068], "HSE06": [1028, 1032, 1154]}}, {"nucleus": "¹⁷O of atom 124", "neighbours_(and_how_many_O_each_metal_has)": "In at 2.07 Å (4 O), In at 2.08 Å (5 O), In at 2.10 Å (6 O)", "from_the_defect_Å": 3.32, "in_the_perfect_film": "In at 2.08 Å (5 O), In at 2.09 Å (6 O), In at 2.09 Å (5 O)", "moved_from_there_Å": 0.11, "spin_in_s,_p_and_d": {"r²SCAN": "0.007 0.050 0.000", "LAK": "0.007 0.053 0.000", "HSE06": "0.008 0.049 0.000"}, "isotropic_coupling_MHz": {"r²SCAN": -65.6, "LAK": -65.3, "HSE06": -70.5}, "principal_values_MHz": {"r²SCAN": [-55.6, -55.9, -85.3], "LAK": [-55.4, -55.7, -84.8], "HSE06": [-60.0, -60.4, -91.0]}}, {"nucleus": "¹¹⁵In of atom 24", "neighbours": "O at 2.08, 2.10, 2.12, 2.13 and 2.22 Å; nearest metal Zn at 2.97 Å", "from_the_defect_Å": 4.73, "in_the_perfect_film": "O at 2.08, 2.09, 2.10, 2.14 and 2.21 Å; nearest metal Zn at 2.98 Å", "moved_from_there_Å": 0.11, "spin_in_s,_p_and_d": {"r²SCAN": "0.004 0.003 0.000", "LAK": "0.004 0.003 0.000", "HSE06": "0.005 0.003 0.000"}, "isotropic_coupling_MHz": {"r²SCAN": 131, "LAK": 108, "HSE06": 127}, "principal_values_MHz": {"r²SCAN": [128, 128, 137], "LAK": [105, 105, 114], "HSE06": [124, 124, 134]}}, {"nucleus": "¹¹⁵In of atom 21", "neighbours": "O at 2.08, 2.12, 2.12, 2.18 and 2.22 Å; nearest metal In at 3.21 Å", "from_the_defect_Å": 4.5, "in_the_perfect_film": "O at 2.08, 2.12, 2.13, 2.18 and 2.25 Å; nearest metal In at 3.25 Å", "moved_from_there_Å": 0.13, "spin_in_s,_p_and_d": {"r²SCAN": "0.007 0.000 0.000", "LAK": "0.006 0.000 0.000", "HSE06": "0.007 0.000 0.000"}, "isotropic_coupling_MHz": {"r²SCAN": 205, "LAK": 159, "HSE06": 193}, "principal_values_MHz": {"r²SCAN": [203, 204, 207], "LAK": [158, 159, 161], "HSE06": [192, 192, 196]}}], "ESR_pattern's_standard_deviation_mT": {"whole": {"r²SCAN": 223.7, "LAK": 216.6, "HSE06": 238.4}, "without_the_nucleus_that_adds_most": {"r²SCAN": 107.7, "LAK": 103.7, "HSE06": 113.8}}, "run_times": ["r²SCAN single point with spin, and hyperfine couplings, in VASP (167 atoms): 2,057 s on 16 vCPUs (AMD EPYC).", "LAK single point with spin, and hyperfine couplings, in VASP (167 atoms): 1,655 s on 16 vCPUs (Intel Xeon).", "HSE06 single point with spin, and hyperfine couplings, in VASP (167 atoms): 2,909 s on 32 vCPUs (AMD EPYC)."]}